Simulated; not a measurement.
{"property": "adsorption energy beyond DFT", "adsorbate": "H2S", "adsorbate_name": "hydrogen sulfide", "adsorbate_formula": "H2S", "surface": "θ-TaN(0001), with a full layer of NH in the places of the next N", "series": ["Adsorption of the hydrides of Si, P, S and Cl on θ-TaN(0001), with a full layer of NH in the places of the next N, changing the element", "Adsorption of H2S on NHx-ended nitrides, changing the nitride"], "definition": "The energy of the slab with one adsorbate, less those of the relaxed clean slab and the free adsorbate, so that a negative one means binding. It has no zero-point, thermal or spin–orbit term.", "slab": "The slab was cut from the bulk crystal, with 7 atomic layers, and Ta outermost on both sides. The lowest 3 are held at the bulk's places. Its cell has 48 Ta, 48 N and 12 H, and one adsorbate on one side, which is 1.12 per nm².", "structures": "A value beyond DFT is from single points on r²SCAN+rVV10's lattice and structures, and not at its own minimum. The structure with the adsorbate is the lowest found in which it stays whole, from poses that learned potentials proposed. No atom of it is within bonding distance of the surface, and it has no ordinary hydrogen bond.", "methods": {"RPA": "Exact exchange and the RPA's correlation on PBEsol's orbitals, with PAW, cutoffs of 570 eV for the orbitals and 200 eV for the response, and the DFT code's own corrections for that cutoff and for the mesh. It takes the whole slab, without spin, in a cell 26 Å high, with a shifted 2×2 mesh, and the free adsorbate in a box. The slab has Fermi–Dirac smearing of 0.1 eV.", "the functionals": "Plane-wave PAW DFT, with a dipole correction and Gaussian smearing of 0.2 eV, extrapolated to none. r²SCAN+rVV10 relaxed the slabs at a cutoff of 570 eV with a shifted 2×2 mesh, and their energies are single points with a shifted 3×3 mesh. rev-vdW-DF2 and vdW-DF2 each relaxed the lowest structure and its references again, with no search of its own (so a looser form may be lower in it) and with the slab scaled to its own lattice, at 510 eV (570 for vdW-DF2). The free adsorbate is in a box, at Γ with 0.01 eV of smearing. The DFT code's cutoffs are the middle of a smooth edge, and its single points have its search for lower electronic states. The slab's runs have no spin."}, "known_errors": {"beyond DFT": "This sort of face and adsorbate is unchecked against measurements. In tests of convergence alone, a finer mesh or a higher response cutoff moved the RPA by 0.01 eV (1%) on average.", "the functionals": "This sort of face wasn't checked against measurements. On others r²SCAN+rVV10 mostly bound small adsorbates too strongly, with mean errors of 23% for atoms, radicals and CO on bare metals, 31% for other molecules there and 41% on bare conducting compounds. Against the RPA on its own structures, on Cu, Ru, Mo and TiN, r²SCAN+rVV10 bound molecules more strongly by 0.42 eV on average (44%, in 38 cases), and atoms and radicals by 0.45 eV (12%, in 17). rev-vdW-DF2 did so by 21% and 13%. In 70 random cases, two searches that were at least as thorough as this one differed by over 0.05 eV in five (by up to 1.2 eV, or about 50%), and in a sixth only one of them found a minimum with the molecule whole. So a lower structure is missed in a few per cent or more. In 25 cases, 1.3 to 2 times the area moved the energy by 0.02 eV on average (1%), and 0.19 at most. On ten metallic faces two more held layers moved CO's and O's energies by 0.06 eV on average (2%), and by 0.13 at most."}, "notes": ["θ-TaN has the structure of WC, and isn't the usual hexagonal phase, ε. Barrier films are mostly cubic or amorphous. The full, ordered layer is an idealised ending."], "adsorption_energy_eV": {"RPA": -0.17, "r²SCAN+rVV10": -0.26, "rev-vdW-DF2": -0.22, "vdW-DF2": -0.21}, "agreement": "All the methods agree on the sign.", "structure": {"about": "In Å, from the slab's nearest atom, with z along the outward normal.", "cell_ang": [[10.15, 0.0, 0.0], [-5.075, 8.79, 0.0], [0.0, 0.0, 28.0]], "adsorbate": ["S -1.00 -1.44 2.21", "H -0.94 -1.55 0.87", "H -1.66 -0.27 2.13"], "nearest_atoms_of_the_slab": ["H 0.00 0.00 0.00", "H -2.76 -1.59 0.00", "H -0.02 -3.15 0.00", "N -0.08 -0.09 -1.00", "N -2.65 -1.57 -1.00", "N -0.09 -3.05 -1.00", "H -2.64 1.39 0.00", "Ta -0.94 -1.57 -2.22", "H 2.45 -1.56 0.00", "H -2.63 -4.49 0.00", "N -2.64 1.37 -1.01", "N 2.45 -1.57 -1.01", "N -2.64 -4.50 -1.01"]}, "run_times": ["the RPA on PBEsol's orbitals, in the DFT code, 3 runs (3 to 111 atoms): 19 to 194 s each on one H200."]}